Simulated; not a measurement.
{"material": "amorphous As₅₀Te₄₀Se₁₀", "nominal_atomic_percent": {"As": 50.0, "Se": 10.0, "Te": 40.0}, "how_its_cells_were_made": "A learned potential (a NEP) cooled 6 melts of about 100 atoms (starting temperature 1200 K) at 0.7 K/ps, under 0.3 GPa, and another, PET-MAD, annealed them. VASP, in r²SCAN+rVV10 without spin, then relaxed each glass's atoms and volume at 0 K. The melts were cooled under a load, which was chosen to bring six trial glasses near their measured densities. So fast a quench leaves more disorder than a real glass has, and the composition may really crystallise or unmix.", "cell": "Number 1 of 6. One cell's values scatter about the glass's.", "atoms_in_the_cell": {"As": 50, "Se": 10, "Te": 40}, "structure": {"method": "A learned potential's quench, last relaxed in r²SCAN+rVV10 by our DFT code.", "cubic_cell_side_angstrom": 14.497, "positions_angstrom": {"As": [[11.03, 3.57, 8.13], [13.94, 13.78, 6.75], [5.75, 7.65, 11.94], [7.0, 7.06, 4.43], [5.19, 9.94, 2.53], [4.35, 0.05, 11.17], [14.17, 11.02, 9.61], [8.28, 12.52, 4.72], [2.07, 11.55, 10.13], [12.11, 2.15, 1.31], [13.37, 3.02, 8.82], [2.61, 11.71, 7.69], [4.71, 1.57, 7.98], [7.17, 1.85, 8.14], [3.97, 2.32, 10.26], [10.14, 8.73, 14.31], [9.35, 6.77, 12.9], [1.34, 6.32, 1.54], [7.56, 10.19, 5.51], [13.28, 13.23, 9.06], [2.0, 0.32, 3.16], [7.47, 13.98, 8.73], [0.73, 2.87, 0.91], [0.58, 10.27, 7.4], [5.13, 10.48, 4.98], [11.82, 4.06, 12.03], [7.87, 9.72, 14.28], [9.8, 1.4, 5.29], [14.07, 14.1, 3.2], [13.03, 11.18, 13.05], [12.05, 12.63, 0.34], [5.16, 7.2, 6.94], [13.48, 9.09, 14.24], [8.53, 4.33, 6.46], [1.78, 4.93, 12.72], [11.27, 6.76, 5.46], [5.13, 10.82, 13.63], [7.85, 14.45, 11.12], [1.86, 13.97, 7.01], [7.98, 11.98, 11.38], [2.34, 12.97, 4.78], [7.66, 9.88, 2.26], [0.32, 10.64, 2.79], [10.84, 10.15, 12.35], [4.43, 5.7, 10.95], [9.11, 4.14, 2.78], [14.16, 4.45, 6.88], [14.45, 5.04, 14.42], [10.36, 3.81, 4.89], [4.98, 13.72, 8.88]], "Se": [[13.61, 4.65, 10.52], [14.13, 13.85, 0.81], [3.97, 8.74, 13.21], [3.47, 5.51, 14.3], [7.35, 1.4, 5.75], [1.1, 9.51, 0.82], [13.79, 11.58, 5.88], [7.52, 12.29, 2.44], [10.59, 1.25, 7.56], [5.58, 11.45, 11.33]], "Te": [[6.94, 6.49, 13.98], [5.92, 3.55, 11.51], [6.5, 4.53, 4.75], [11.25, 9.55, 8.05], [8.58, 12.26, 13.91], [10.56, 14.4, 10.9], [9.09, 6.81, 6.96], [12.93, 1.9, 3.81], [1.71, 2.28, 13.12], [4.46, 9.01, 8.69], [11.3, 4.66, 1.33], [9.05, 6.8, 2.73], [0.08, 7.92, 12.15], [11.12, 9.36, 5.14], [13.6, 6.65, 3.01], [11.7, 8.02, 10.97], [2.84, 4.02, 2.25], [6.24, 3.05, 0.88], [3.09, 12.34, 14.44], [8.74, 8.07, 10.72], [10.81, 12.76, 4.1], [4.93, 13.13, 5.05], [5.81, 5.34, 8.71], [10.89, 12.25, 8.38], [7.14, 10.12, 8.12], [1.82, 7.35, 9.51], [8.45, 2.06, 13.99], [1.76, 14.05, 10.78], [9.8, 3.97, 10.39], [5.66, 0.88, 2.49], [4.77, 14.49, 14.4], [11.93, 10.78, 2.29], [4.75, 7.36, 2.95], [13.12, 6.8, 7.41], [2.05, 5.02, 7.98], [12.08, 1.46, 12.58], [9.79, 0.94, 1.62], [2.19, 2.43, 4.63], [3.05, 6.36, 5.63], [0.45, 8.65, 4.42]]}}, "density": {"method": "The volume that VASP's r²SCAN+rVV10 gave after the learned potential's quench.", "known_error": "It was about 4% under the measured density in 32 chalcogenide glasses and films.", "g_per_cm3": 5.25}, "thermal_conductivity": {"method": "Calculated by the harmonic theory of Allen and Feldman, in r²SCAN+rVV10 without spin, by our plane-wave PAW DFT code. That relaxed the cell's atoms again at its volume, to 0.003 eV/Å, and found its force constants by perturbation theory, at 300 eV and Γ. They were interpolated to 4×4×4 wavevectors, with the long-ranged forces of the Born charges. A mode's diffusivity sums its couplings to the others by the heat flux, and we gave that sum's delta function a Gaussian's standard deviation of 0.34 meV, which is four spacings of the lower half of the modes. The modes have Bose–Einstein statistics, and the structure is frozen at every temperature. Anharmonicity, the long free paths of sound waves, any electrons' heat and a film's interfaces are left out.", "known_error": "It usually reads low, and it failed its check on changes. For about 35 chalcogenide glasses and films at room temperature, it gave a median of about 0.75 of the measured value, and 0.6 to 1.15 for eight in ten. Most bulk selenides read about 0.7, as did Ge₂Sb₂Te₅, the best-measured film, while one laboratory's films and two Te-rich glasses mostly read high. It followed the changes among bulk Ge–Ga–Se glasses, but among like tellurides it did worse than assuming none. Other temperatures are unchecked, and many such glasses soften or crystallise below 600 K.", "at_300_k_w_per_m_k": 0.134, "along_x_y_and_z_at_300_k_w_per_m_k": [0.135, 0.137, 0.13], "by_temperature_w_per_m_k": {"100 K": 0.125, "150 K": 0.13, "200 K": 0.132, "250 K": 0.134, "300 K": 0.134, "400 K": 0.135, "500 K": 0.135, "600 K": 0.135}}, "dielectric_response": {"method": "Perturbation theory in r²SCAN+rVV10 by our DFT code, on one shifted k-point, with the ions' part from the harmonic modes at Γ. One soft mode can dominate that part in a cell.", "known_error": "These weren't checked against measurements, and defect levels in a quenched cell's gap can inflate them. In 99 chalcogenide cells the electronic constant was a median 6% above that of a method in VASP, and the static one 9%. In this cell, the program warned that the k-points may be too few for this response.", "electronic_dielectric_constant": 15.1, "static_dielectric_constant": 22.8, "mean_born_charges_e": {"As": 0.72, "Se": -1.53, "Te": -0.52}}, "run_times": ["r²SCAN+rVV10 relaxation, perturbation theory with a field and Allen–Feldman sums in our DFT code (100 atoms): 1,058 s on 16 vCPUs (AMD EPYC)."]}